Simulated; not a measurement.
{"formula": "KNbH2Cl8", "space_group": "P-1", "property": "refractive index and optical absorption", "method": {"name": "r²SCAN+rVV10 by independent particles, moved to HSE06's gap, without excitons, local fields, phonons or spin–orbit coupling", "program": "dft", "known_error": "In our tests on 54 crystals with direct gaps over 1.2 eV, it missed the refractive index measured below the gap by 3% on average, while Abbe numbers were about a quarter too high, and absorption near the edge was often only half the measured."}, "notes": ["Local fields would lower the index and the absorption most for light polarised perpendicular to its layers. In our tests on four layered semiconductors, that index less the one within the layers was 0.2 to 0.6 too high, so a large birefringence may be half the real one, and a small one many times too small or of the wrong sign.", "The onsets share the error of HSE06's gap. We have no test on such crystals, and in our tests on other compounds of early transition metals HSE06 was usually wider than the measured gap, mostly an edge of absorption, by 0.4 to 1.0 eV.", "Coordinates of k are in the reciprocal axes of the conventional cell.", "The remaining notes are on the crystal's structure and ground state.", "The gap of a halide in r²SCAN+rVV10 is typically 25 to 35% too narrow, by our tests."], "caution": "The crystal's structure or ground state is in some doubt; see the notes after the results.", "values": {"refractive_index_at_long_wavelengths": 1.91, "electronic_permittivity": 3.63, "refractive_index_at_589_nm": 2.0, "refractive_index_at_589_nm_by_polarisation": {"at 34° from c": 1.94, "at 47° from b": 2.01, "at 34° from a": 2.05}, "birefringence_at_long_wavelengths": 0.096, "birefringence_at_589_nm": 0.113, "abbe_number": 11, "onset_of_direct_absorption_at_1_per_μm_eV": 3.56, "onset_above_band_gap_eV": 0.09, "onset_of_direct_absorption_at_10_per_μm_eV": 3.65, "direct_absorption_at_589_nm_per_μm": 0, "efficiency_of_an_ideal_solar_cell_0.5_μm_thick_by_direct_absorption_percent": 1.0}, "structure": {"cell": {"a": 6.384, "b": 6.96, "c": 6.593, "alpha": 91.58, "beta": 94.8, "gamma": 99.74}, "sites": [["K", "1a", 0, 0, 0], ["Nb", "1e", 0.5, 0.5, 0], ["H", "2i", 0.3633, 0.8156, 0.6257], ["Cl", "2i", 0.1912, 0.8892, 0.5829], ["Cl", "2i", 0.1689, 0.4145, 0.8066], ["Cl", "2i", 0.3958, 0.7866, 0.1242], ["Cl", "2i", 0.3566, 0.3266, 0.2798]], "relaxed_in": "r²SCAN+rVV10", "starting_structure": "a calculated one from the Alexandria database"}, "ground_state": {"method": "r²SCAN+rVV10", "program": "dft", "energy_above_hull_meV_per_atom": 8, "magnetic_order": "none"}, "notes_on_the_results": {"notes": ["Every transition is moved up by 0.85 eV, which makes the least direct gap 3.55 eV, as in HSE06. The band gap in HSE06 is 3.47 eV, and without phonons nothing is absorbed between the two.", "The transition across r²SCAN+rVV10's least direct gap, at the zone-boundary point k = (0.5, −0.5, 0), is forbidden or nearly so: its Kane energy 2|p|²/m is under 0.01 eV. No transition at that point up to 3.0 eV higher has a mean Kane energy of 1 eV.", "The polarisations' onsets lie close together: their spread, from where one reaches 1 per μm to where all do, is 0.03 eV.", "Up to 11 eV, the mean ε₂, smoothed by 0.1 eV, has peaks of 6.2 at 4.2 eV, 0.70 at 5.7 eV, 2.9 at 7.1 eV and 4.8 at 8.5 eV.", "The remaining notes are on the crystal's structure and ground state.", "The crystal's relaxation moved far from the starting structure."]}, "run_times": {"this_property": ["HSE06 single point with band energies (12 atoms, 36 k-points, bands at 11 k-points): 9 s on 16 vCPUs (AMD EPYC).", "r²SCAN+rVV10 single point with independent-particle optics (12 atoms, 60 k-points, 99 bands, k·p interpolation between the k-points): 20 s on 16 vCPUs (AMD EPYC).", "r²SCAN+rVV10 single point with independent-particle optics (12 atoms, 60 k-points, 1 k-point for the optics, 29 empty bands): 10 s on 16 vCPUs (AMD EPYC).", "Together these used 10 vCPU-minutes."]}}